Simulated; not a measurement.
{"material": "amorphous SiO₂/largely crystalline HfO₂ with an oxide layer of 75% V and 25% Ge", "family": "dipole layers between amorphous silica and largely crystalline hafnia", "design": {"dopant": "Ge", "codopant": "V", "share": 75}, "added_cations_1e14_per_cm2": {"Ge": 1.81, "V": 5.44}, "method": "Learned potentials made this structure. NEP89 quenched the two films, and PET-MAD relaxed them, and then, with every mass set to 25 u, melted the middle of the stack at 5000 K, held it at 3200 K for 4.5 ps, cooled it to 1400 K in 9 ps and then to 100 K, and relaxed it. r²SCAN at 500 eV (PAW, Γ point, dipole correction) then relaxed it for up to 12 steps, towards 0.12 eV/Å. Atoms tagged 0 stayed where the potentials put them, and those tagged 2 moved as one body. The undoped stacks' and crystalline oxides' values were calculated beforehand in the DFT code, with the same PAW files. A threshold shift is the vacuum step of a blank, which is the same stack with a layer of HfO₂, less this stack's.", "check_against_measurements": "This method missed its check: for six elements, differences between mean shifts were 0.32 V off, where 0.25 was allowed and predicting no change gives 0.44. That supports a large change's direction, and not its size. The other quantities are unchecked. No measured shift was compared for Ge. No measured shift was compared for V.", "limits": "There is no silicon channel, gate metal or fixed charge, and the layer was put at the interface by hand. The potentials have no explicit long-range electrostatics. PET-MAD's energies favour large dipoles more than r²SCAN's do, so it probably exaggerates differences between layers. The slab's free faces can set its gap. The melt's height is fixed by an assumed volume for each oxide, which the added thickness mostly repeats.", "note": "This is one small glass. Its step scatters from glass to glass by 0.6 to 1.2 V, depending on the layer, so only the mean of many is a prediction. A state's shares are as the DFT code divides it among the atoms, and another division would give other shares.", "zero_of_the_shifts": "The blank only adds HfO₂ to HfO₂, which should shift nothing, yet its vacuum step lies 0.26 ± 0.05 V from that of the stack with no layer, for an unknown cause. So the zero of these shifts is unsure by about that much, and those from the blank were mostly more negative than the measured ones.", "threshold_shift_of_all_cells_V": {"mean": -0.283, "standard_error": 0.065, "cells": 126, "mean_from_the_stack_with_no_layer": -0.012}, "r2SCAN": {"vacuum_step_hafnia_less_silica_eV": -1.419, "slab_gap_eV": 2.281, "highest_filled_state_shares": {"O": 0.93, "Si": 0.0, "Hf": 0.05, "V": 0.02, "Ge": 0.0}, "lowest_empty_state_shares": {"O": 0.26, "Si": 0.0, "Hf": 0.04, "V": 0.7, "Ge": 0.0}, "threshold_shift_V": -0.169, "largest_force_left_eV_per_angstrom": 0.111, "dopants": {"Ge": {"effective_coordination_number": 3.95, "oxygen_bond_angstrom": 1.761, "share_of_its_oxygens_on_Si": 0.12, "share_of_its_oxygens_on_Hf": 0.88}, "V": {"effective_coordination_number": 3.9, "oxygen_bond_angstrom": 1.711, "share_of_its_oxygens_on_Si": 0.21, "share_of_its_oxygens_on_Hf": 0.67}}, "Si_O_Si_bridges": 45, "oxygens_on_one_Si": 6, "O_O_bonds": 0}, "structure_from_the_learned_potentials": {"cell_angstrom": [10.5, 10.5, 30.0], "elements": "O Si O O Si O O O O O O O Si Si O O Si Si O O Si O O O O O O Si Si O Si Si O Si Si Si O Si O O O Si Si O O O O O Si Si O O Si Si O O O O O O Si O O O O Si O O O O Si O O O O Hf O O Hf O O O O O O O Hf O O O O O O Hf O O O O Hf O O O Hf Hf O O Hf Hf O O O O O O O O Hf O Hf O Hf Hf O Hf O Hf O Hf O Hf Hf O Hf O O Hf O Hf Hf O O Hf O Hf O V O O V O O O V O O O Ge O Ge O V O V O V O O O O O O", "tags": "111010100010011100000100100111111011000101011111000100100001010010110010122222112211112221212122112212111122211111121222122221212111212122211211111111111111111111111111111", "positions_angstrom": [[1.729, 5.787, 9.541], [0.956, 6.948, 10.39], [0.045, 1.447, 10.361], [10.174, 3.996, 5.338], [5.289, 1.805, 11.81], [6.128, 1.006, 5.816], [5.555, 1.644, 10.22], [4.032, 7.667, 8.44], [0.287, 7.834, 7.654], [8.171, 8.088, 8.004], [4.676, 0.406, 12.356], [9.475, 1.37, 5.73], [5.433, 10.312, 6.711], [2.792, 4.572, 9.494], [10.12, 7.689, 9.835], [8.81, 9.592, 10.083], [9.619, 8.668, 8.404], [2.504, 10.096, 6.972], [2.319, 4.42, 5.717], [2.261, 8.677, 6.17], [0.765, 8.012, 6.11], [7.334, 7.233, 10.186], [1.303, 0.606, 6.599], [10.314, 9.224, 5.499], [8.79, 8.472, 12.464], [5.412, 8.695, 6.393], [7.575, 3.194, 5.64], [0.978, 4.95, 12.732], [5.039, 9.428, 11.826], [3.951, 4.951, 10.567], [7.927, 8.498, 11.054], [9.134, 0.663, 10.585], [10.063, 4.035, 9.92], [4.936, 7.294, 7.136], [3.999, 4.583, 12.154], [0.564, 2.971, 10.611], [6.409, 2.52, 7.943], [6.594, 1.3, 9.004], [6.242, 6.45, 7.583], [2.034, 3.19, 9.956], [8.523, 5.543, 8.562], [8.916, 9.886, 13.332], [10.264, 0.127, 6.383], [8.036, 1.432, 9.698], [0.551, 3.478, 12.151], [3.659, 6.691, 15.193], [5.094, 5.483, 12.931], [6.626, 9.346, 11.523], [9.132, 2.937, 6.047], [0.816, 5.0, 5.971], [6.099, 10.469, 8.194], [2.139, 8.062, 10.47], [6.217, 2.586, 6.318], [9.75, 4.507, 8.436], [0.256, 5.118, 14.169], [9.269, 3.171, 7.651], [0.504, 5.069, 7.569], [4.152, 6.164, 6.259], [0.719, 6.55, 5.406], [4.371, 9.289, 10.381], [3.755, 4.588, 6.49], [2.585, 4.915, 12.873], [2.544, 9.824, 8.564], [3.454, 4.271, 8.053], [0.574, 6.228, 11.806], [7.463, 6.754, 8.576], [4.286, 2.997, 12.201], [6.682, 2.063, 12.635], [3.888, 0.28, 6.57], [4.923, 3.544, 5.991], [3.242, 8.668, 9.462], [9.679, 10.195, 7.846], [1.358, 0.576, 20.819], [2.717, 2.411, 22.642], [10.491, 2.402, 22.836], [4.121, 7.652, 23.132], [2.749, 0.654, 24.592], [8.001, 0.654, 24.593], [8.631, 2.273, 17.138], [4.5, 8.311, 12.858], [10.485, 5.899, 22.841], [7.995, 4.153, 24.607], [4.144, 9.561, 19.323], [8.935, 4.154, 20.952], [3.76, 4.13, 21.099], [9.841, 5.836, 19.228], [9.368, 4.149, 23.132], [2.745, 4.151, 24.602], [0.31, 0.648, 24.651], [7.479, 6.563, 18.331], [2.708, 5.897, 22.644], [9.048, 7.674, 21.079], [7.958, 5.897, 22.646], [7.997, 6.144, 20.4], [7.968, 2.413, 22.646], [10.492, 9.397, 22.833], [4.832, 7.405, 17.952], [3.918, 7.571, 20.832], [1.459, 2.402, 24.224], [7.998, 7.65, 24.597], [1.344, 7.621, 20.456], [5.556, 7.657, 24.662], [3.592, 5.74, 16.959], [0.09, 0.444, 19.168], [9.7, 2.587, 19.156], [4.602, 0.934, 17.379], [4.121, 4.153, 23.131], [6.71, 2.405, 24.229], [5.237, 9.402, 22.84], [6.747, 0.476, 20.848], [9.26, 0.572, 20.867], [6.586, 7.702, 20.528], [0.074, 6.297, 16.703], [8.246, 5.459, 15.69], [2.142, 6.523, 18.299], [0.306, 7.65, 24.656], [2.966, 1.965, 17.083], [5.561, 0.653, 24.654], [9.373, 7.648, 23.129], [5.554, 4.153, 24.66], [7.93, 9.35, 20.424], [4.127, 0.655, 23.128], [2.746, 7.65, 24.599], [6.705, 5.902, 24.232], [5.242, 2.406, 22.839], [7.93, 2.117, 20.469], [5.234, 5.905, 22.845], [2.534, 9.351, 20.533], [2.715, 9.401, 22.643], [2.587, 6.072, 20.317], [0.452, 7.775, 18.312], [9.952, 0.718, 17.079], [1.458, 9.398, 24.224], [1.87, 0.811, 15.84], [7.967, 9.4, 22.644], [2.524, 2.244, 20.472], [0.304, 4.149, 24.658], [9.378, 0.65, 23.126], [6.708, 9.402, 24.226], [3.933, 0.818, 20.951], [1.494, 9.518, 18.788], [1.454, 5.897, 24.228], [6.244, 5.061, 20.461], [5.366, 0.831, 19.187], [0.55, 8.708, 16.556], [6.829, 1.352, 14.261], [7.848, 2.266, 15.352], [5.596, 5.172, 16.719], [5.317, 8.23, 19.264], [6.246, 7.238, 14.662], [10.119, 3.667, 16.595], [5.386, 1.316, 14.888], [9.974, 5.13, 15.743], [10.194, 10.03, 14.31], [7.535, 1.338, 18.53], [9.023, 0.557, 12.186], [0.469, 10.29, 15.879], [3.005, 3.91, 16.603], [10.243, 4.205, 19.689], [6.065, 2.686, 19.994], [4.993, 4.104, 19.876], [3.918, 2.647, 19.041], [7.202, 5.396, 17.138], [9.464, 9.174, 19.018], [4.869, 6.952, 13.953], [1.64, 1.774, 18.609], [7.554, 10.211, 14.173], [7.687, 3.986, 17.944], [4.096, 5.252, 18.952], [6.506, 9.435, 18.794], [1.372, 4.176, 20.306]]}, "structure_after_r2SCAN": {"cell_angstrom": [10.5, 10.5, 30.0], "elements": "O Si O O Si O O O O O O O Si Si O O Si Si O O Si O O O O O O Si Si O Si Si O Si Si Si O Si O O O Si Si O O O O O Si Si O O Si Si O O O O O O Si O O O O Si O O O O Si O O O O Hf O O Hf O O O O O O O Hf O O O O O O Hf O O O O Hf O O O Hf Hf O O Hf Hf O O O O O O O O Hf O Hf O Hf Hf O Hf O Hf O Hf O Hf Hf O Hf O O Hf O Hf Hf O O Hf O Hf O V O O V O O O V O O O Ge O Ge O V O V O V O O O O O O", "tags": "111010100010011100000100100111111011000101011111000100100001010010110010122222112211112221212122112212111122211111121222122221212111212122211211111111111111111111111111111", "positions_angstrom": [[1.764, 5.747, 9.567], [0.972, 6.913, 10.391], [0.06, 1.414, 10.322], [10.174, 3.996, 5.338], [5.332, 1.749, 11.817], [6.128, 1.006, 5.816], [5.557, 1.622, 10.224], [4.032, 7.667, 8.44], [0.287, 7.834, 7.654], [8.171, 8.088, 8.004], [4.73, 0.355, 12.387], [9.475, 1.37, 5.73], [5.433, 10.312, 6.711], [2.816, 4.53, 9.494], [10.127, 7.625, 9.833], [8.852, 9.55, 10.047], [9.619, 8.668, 8.404], [2.504, 10.096, 6.972], [2.319, 4.42, 5.717], [2.261, 8.677, 6.17], [0.765, 8.012, 6.11], [7.318, 7.208, 10.177], [1.303, 0.606, 6.599], [10.314, 9.224, 5.499], [8.79, 8.389, 12.418], [5.412, 8.695, 6.393], [7.575, 3.194, 5.64], [1.066, 4.886, 12.682], [5.076, 9.387, 11.812], [4.011, 4.866, 10.54], [7.94, 8.468, 11.016], [9.158, 0.624, 10.562], [10.084, 4.013, 9.911], [4.936, 7.294, 7.136], [4.076, 4.521, 12.125], [0.591, 2.932, 10.565], [6.409, 2.52, 7.943], [6.594, 1.3, 9.004], [6.242, 6.45, 7.583], [2.058, 3.139, 9.91], [8.523, 5.543, 8.562], [8.965, 9.782, 13.29], [10.264, 0.127, 6.383], [8.036, 1.39, 9.708], [0.625, 3.424, 12.107], [3.814, 6.506, 15.129], [5.209, 5.407, 12.863], [6.658, 9.358, 11.452], [9.132, 2.937, 6.047], [0.816, 5.0, 5.971], [6.099, 10.469, 8.194], [2.137, 8.044, 10.455], [6.217, 2.586, 6.318], [9.75, 4.507, 8.436], [0.373, 4.987, 14.136], [9.269, 3.171, 7.651], [0.504, 5.069, 7.569], [4.152, 6.164, 6.259], [0.719, 6.55, 5.406], [4.35, 9.294, 10.395], [3.755, 4.588, 6.49], [2.668, 4.878, 12.835], [2.544, 9.824, 8.564], [3.454, 4.271, 8.053], [0.625, 6.186, 11.817], [7.463, 6.754, 8.576], [4.34, 2.937, 12.234], [6.747, 1.988, 12.61], [3.888, 0.28, 6.57], [4.923, 3.544, 5.991], [3.24, 8.664, 9.458], [9.679, 10.195, 7.846], [1.536, 0.269, 20.699], [2.883, 2.074, 22.518], [10.657, 2.066, 22.712], [4.287, 7.316, 23.008], [2.915, 0.317, 24.469], [8.167, 0.318, 24.469], [8.811, 1.99, 17.036], [4.611, 8.235, 12.84], [10.651, 5.562, 22.717], [8.161, 3.817, 24.483], [4.387, 9.217, 19.254], [9.119, 3.812, 20.836], [3.946, 3.8, 20.97], [9.995, 5.506, 19.114], [9.534, 3.813, 23.008], [2.911, 3.814, 24.478], [0.476, 0.311, 24.527], [7.586, 6.258, 18.25], [2.874, 5.56, 22.521], [9.226, 7.339, 20.948], [8.124, 5.56, 22.522], [8.173, 5.808, 20.29], [8.134, 2.076, 22.522], [10.658, 9.061, 22.709], [4.988, 7.108, 17.817], [4.094, 7.232, 20.724], [1.625, 2.065, 24.1], [8.164, 7.314, 24.473], [1.528, 7.316, 20.337], [5.722, 7.32, 24.538], [3.75, 5.454, 16.841], [0.288, 0.137, 19.048], [9.885, 2.269, 19.031], [4.756, 0.566, 17.268], [4.287, 3.817, 23.007], [6.876, 2.068, 24.105], [5.403, 9.065, 22.716], [6.929, 0.134, 20.722], [9.433, 0.248, 20.742], [6.756, 7.388, 20.434], [0.262, 6.022, 16.666], [8.412, 5.227, 15.628], [2.331, 6.231, 18.195], [0.472, 7.314, 24.533], [3.172, 1.662, 16.931], [5.727, 0.317, 24.53], [9.539, 7.312, 23.005], [5.72, 3.817, 24.536], [8.125, 9.028, 20.298], [4.293, 0.319, 23.004], [2.912, 7.314, 24.475], [6.871, 5.566, 24.108], [5.408, 2.069, 22.715], [8.103, 1.798, 20.354], [5.4, 5.568, 22.722], [2.728, 9.036, 20.41], [2.881, 9.064, 22.52], [2.774, 5.765, 20.195], [0.643, 7.49, 18.193], [10.127, 0.436, 16.972], [1.624, 9.061, 24.1], [2.036, 0.531, 15.71], [8.133, 9.064, 22.52], [2.721, 1.922, 20.333], [0.47, 3.812, 24.534], [9.544, 0.313, 23.002], [6.874, 9.066, 24.102], [4.102, 0.492, 20.816], [1.71, 9.223, 18.66], [1.62, 5.561, 24.104], [6.431, 4.709, 20.35], [5.568, 0.495, 19.049], [0.712, 8.438, 16.432], [6.895, 1.267, 14.226], [7.975, 2.14, 15.279], [5.757, 4.911, 16.556], [5.556, 7.9, 19.122], [6.393, 7.119, 14.6], [10.293, 3.391, 16.5], [5.456, 1.282, 14.875], [10.128, 4.88, 15.697], [10.27, 9.846, 14.23], [7.712, 1.026, 18.408], [9.08, 0.473, 12.163], [0.629, 10.023, 15.761], [3.194, 3.624, 16.469], [10.425, 3.886, 19.571], [6.222, 2.33, 19.926], [5.172, 3.768, 19.743], [4.123, 2.349, 18.892], [7.344, 5.094, 17.042], [9.668, 8.868, 18.9], [5.002, 6.854, 13.907], [1.854, 1.455, 18.476], [7.61, 10.126, 14.138], [7.807, 3.669, 17.849], [4.299, 4.933, 18.817], [6.735, 9.096, 18.628], [1.558, 3.857, 20.171]]}, "run_times": ["melt and quench of 2 cells with the learned potential PET-MAD, 64 runs (171 atoms): 2,425 to 5,981 s each on 4 vCPUs (AMD EPYC, Intel Xeon).", "r²SCAN relaxation, 128 runs (171 atoms): 120 to 1,253 s each on 16 vCPUs (AMD EPYC, Intel Xeon).", "HSE06 single point, 4 runs (171 atoms): 640 to 1,909 s each on 16 vCPUs (AMD EPYC, Intel Xeon)."]}